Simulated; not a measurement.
{"formula": "TlSrNpBr6", "space_group": "P-31c", "property": "effective masses", "method": {"name": "r²SCAN+rVV10 without spin–orbit coupling or phonons, as the bare bands' conductivity masses, averaged over each edge's carriers at 300 K", "program": "The DFT code and BoltzTraP2 26.3.1"}, "notes": ["A carrier's mass is the harmonic mean over directions.", "The distance to the next band is the least at one k-point, among the states within 0.1 eV of the edge.", "The masses are averaged over magnetic domains.", "The moments are held in their order, which a real crystal may have lost at 300 K. Another order, even of nearly the same energy, can halve or double a heavy mass.", "Values are capped at 50 mₑ. A heavier mass is only rough, and the interpolation's noise can make it far too light.", "In reality an actinide's 5f bands are much changed by spin–orbit coupling and by correlation, which are left out, so the figures for any edge that is made of them are only a rough guide.", "The remaining notes are on the crystal's structure and ground state.", "A partly filled 5f shell has several states in r²SCAN, and a calculation can end in one that is up to 0.1 eV per atom above the lowest, with another gap and another ranking of the magnetic orders.", "The ground state's moments on neptunium are the spins alone, without the orbital moments that spin–orbit coupling brings. The real moments on neptunium, and their order, may be quite different, or they may vanish.", "r²SCAN puts the filled 5f levels of neptunium too high and the empty ones too low, so the real gap may be much wider than r²SCAN's, as it was by 1.5 to 2 eV in our tests of three dioxides. The ground state leaves out spin–orbit coupling, which may narrow its gap.", "r²SCAN+rVV10 can choose the wrong magnetic order, or give one to a crystal that really has none."], "caution": "Some of these results are doubtful; see the notes after them.", "values": {"electron_mass_mₑ": "over 50", "electron_masses_by_direction_mₑ": {"in the ab plane": "over 50", "along c": "over 50"}, "electron_density_of_states_mass_mₑ": 15, "effective_density_of_conduction_states_at_300_K_per_cm3": 1.5e+21, "distance_to_the_next_conduction_band_of_its_spin_eV": 0.0, "hole_mass_mₑ": "over 50", "hole_masses_by_direction_mₑ": {"in the ab plane": "over 50", "along c": "over 50"}, "hole_density_of_states_mass_mₑ": 16, "effective_density_of_valence_states_at_300_K_per_cm3": 1.6e+21, "distance_to_the_next_valence_band_of_its_spin_eV": 0.0}, "structure": {"cell": {"a": 7.732, "c": 13.336}, "sites": [["Tl", "2b", 0, 0, 0], ["Sr", "2c", "1/3", "2/3", 0.25], ["Np", "2d", "2/3", "1/3", 0.25], ["Br", "12i", 0.0135, 0.3709, 0.6265]], "relaxed_in": "r²SCAN+rVV10", "starting_structure": "a calculated one from the Alexandria database"}, "ground_state": {"method": "r²SCAN+rVV10", "program": "dft", "energy_above_hull_meV_per_atom": 78, "magnetic_order": "antiferromagnetic"}, "notes_on_the_results": {"notes": ["Electrons: 79 mₑ in the ab plane and 250 along c, with a harmonic mean of 100. Their density-of-states mass, with all bands and valleys, is 15.3 mₑ. At the edge's own wavevector, the next band of its spin lies 0.01 eV higher. Among the states within 0.1 eV of the edge, that vertical distance falls to zero.", "Holes: 170 mₑ in the ab plane and 61 along c, with a harmonic mean of 110. Their density-of-states mass, with all bands and valleys, is 15.6 mₑ. At the edge's own wavevector, the next band of its spin lies 0.03 eV lower. Among the states within 0.1 eV of the edge, that vertical distance falls to zero.", "The gap of these bands, 1.91 eV, is well under HSE06's, 3.77, so their edges may be other states than the real ones, or have other shapes.", "The magnetic cell is twice as large as the crystal's primitive cell. That folds the bands, so the next band can be the same one, brought from another wavevector.", "The interpolation failed our checks on a uniform k-mesh of 54 points, so these masses are from one of 300, with any finer points near the band edges.", "The remaining notes are on the crystal's structure and ground state.", "In its magnetic order, a distortion strains the crystal by up to 0.8% and shifts atoms by up to 0.03 Å, which is averaged out in the structure that is given."], "on_the_method": {"known_error": "We have no test on magnets or on bands as narrow as its electrons' and holes', whose masses depend strongly on the functional, and whose real carriers often hop as small polarons."}}, "run_times": {"this_property": ["r²SCAN+rVV10 single point with band energies, 22 runs (36 atoms, 45 k-points, spin-polarised): from 2.1 min (bands at 20 k-points) to 23 min (bands at 160 k-points) on 16 vCPUs, summing to 4.6 h.", "BoltzTraP2, band interpolation and Boltzmann transport, 3 runs (36 atoms, 28 bands): from 4 s (76 irreducible k-points) to 11 s (288 irreducible k-points) on 4 vCPUs, summing to 20 s.", "Together these used 73 vCPU-hours."]}}